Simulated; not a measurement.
{"formula": "GdGa3(BO3)4", "space_group": "R32", "property": "electric field gradients and quadrupole couplings", "method": {"name": "r²SCAN", "program": "dft", "known_error": "In our tests on 74 crystals, none a known magnet or with a U, 83 quadrupole couplings lay typically 10% from the measured ones, but small ones can be far off, and in four salts with nearly degenerate d orbitals Fe's Mössbauer splittings were mostly 1.6 to 3 times too large."}, "notes": ["The gradients are for atoms at rest. Vzz is the tensor's principal value of largest size. A coupling is the size of eQVzz/h, for the isotope's tabulated quadrupole moment Q (Stone, IAEA, INDC(NDS)-0833, 2021). A site's number counts its element's sites in the structure's order.", "Spin–orbit coupling is left out, which can move the gradients at and beside Gd. In our tests it moved some heavy elements' by next to nothing, and Bi's in Bi₂Se₃ by over half.", "The gradient at Gd is less sure than the known error says: in our tests on three metals, Gd's was 0.4 to 1.6 times the measured one.", "The gradients are those of the magnetic state, whose order, uneven filling of the orbitals or slight distortion can give a site a gradient or an asymmetry that the structure's symmetry forbids. Where it makes a site's atoms differ, the largest is given. An NQR line leaves out the hyperfine field of that order, which would split it.", "The remaining notes are on the crystal's structure and ground state.", "The gap in r²SCAN is typically 20 to 30% too narrow, by our tests.", "r²SCAN can choose the wrong magnetic order, or give one to a crystal that really has none."], "caution": "Some of these results are doubtful; see the notes after them.", "values": {"sites": {"Gd": {"Vzz_1e21_V_per_m2": -10.0, "asymmetry": 0.0, "isotope": "155Gd", "quadrupole_coupling_size_MHz": 309, "highest_NQR_line_MHz": 154}, "Ga": {"Vzz_1e21_V_per_m2": -1.18, "asymmetry": 0.26, "Vzz_axis": "at 45° to its shortest bond (to O)", "isotope": "69Ga", "quadrupole_coupling_size_MHz": 4.88, "highest_NQR_line_MHz": 2.47}, "B1": {"Vzz_1e21_V_per_m2": 2.86, "asymmetry": 0.0, "isotope": "11B", "quadrupole_coupling_size_MHz": 2.81, "highest_NQR_line_MHz": 1.4}, "B2": {"Vzz_1e21_V_per_m2": 2.77, "asymmetry": 0.06, "isotope": "11B", "quadrupole_coupling_size_MHz": 2.72, "highest_NQR_line_MHz": 1.36}, "O1": {"Vzz_1e21_V_per_m2": -6.97, "asymmetry": 0.59, "isotope": "17O", "quadrupole_coupling_size_MHz": 4.31, "highest_NQR_line_MHz": 1.22}, "O2": {"Vzz_1e21_V_per_m2": -9.45, "asymmetry": 0.38, "isotope": "17O", "quadrupole_coupling_size_MHz": 5.85, "highest_NQR_line_MHz": 1.71}, "O3": {"Vzz_1e21_V_per_m2": -7.07, "asymmetry": 0.9, "isotope": "17O", "quadrupole_coupling_size_MHz": 4.38, "highest_NQR_line_MHz": 1.18}}}, "structure": {"cell": {"a": 9.471, "c": 7.46}, "sites": [["Gd", "3a", 0, 0, 0], ["Ga", "9d", 0.5516, 0, 0], ["B", "3b", 0, 0, 0.5], ["B", "9e", 0.4458, 0, 0.5], ["O", "9e", 0.5913, 0, 0.5], ["O", "9e", 0.8543, 0, 0.5], ["O", "18f", 0.0276, 0.2137, 0.185]], "relaxed_in": "r²SCAN", "starting_structure": "a calculated one from the Materials Project"}, "ground_state": {"method": "r²SCAN", "program": "dft", "energy_above_hull_meV_per_atom": 0, "magnetic_order": "ferromagnetic", "kind_of_order_is_decided_in_this_method": false}, "notes_on_the_results": {"notes": ["By Löwdin's projections, Ga's p orbital along the axis of Vzz holds 0.43 electrons, and the two across it 0.40 each on average. These counts move charge from anions to cations, so they compare only between sites with like neighbours, and to about 0.03 electron. In our tests an imbalance of under 0.2 electron followed the gradient poorly.", "Where the asymmetry is near 1, Vzz's sign and axis say little.", "The remaining notes are on the crystal's structure and ground state.", "The magnetic order is undecided, since the lowest states are too close to rank with confidence."]}, "run_times": {"this_property": ["r²SCAN single point with electric field gradients (20 atoms, 256 k-points, spin-polarised): 66 s on 16 vCPUs (Intel Xeon).", "r²SCAN single point (20 atoms, 256 k-points, spin-polarised): 51 s on 16 vCPUs (Intel Xeon).", "Together these used 31 vCPU-minutes."]}}